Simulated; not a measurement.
{"formula": "Rh2Ga2Ge", "space_group": "P-3m1", "property": "optical response and colour of a metal", "method": {"name": "r²SCAN", "program": "dft", "known_error": "In our tests on 21 metals, its reflectance near 633 nm missed the measured one by 4 percentage points in the median, but by 19 to 28 in copper, TiN and AuAl₂, and in an earlier test by 38 in VN."}, "notes": ["The spectrum is that of independent particles, without local fields or spin–orbit coupling. The free electrons' damping isn't calculated, but taken as 0.1 eV. The transitions between bands are smeared by 0.1 eV, and their lifetimes, which would smooth peaks and dips, are left out.", "A reflectance is a flat surface's at normal incidence, and the colour is that of its mirror reflection in daylight. They and ε are means over polarisations. The film is free-standing and has that mean ε, and the sunlight is AM1.5G. The sphere is far smaller than the wavelength, and a value for a range is a mean over photon energy. The dip is the lowest clear local minimum from 390 to 750 nm, and its place is only rough.", "The lowest plasmon is taken as the first energy at which ε₁ rises through zero with an ε₂ under 2, or under 5 if that zero is sharp. The strongest peak of energy loss can lie far higher. Over 8 eV ε₁ often grazes zero, so the plasmon can be many eV wide, and another zero could have counted. Its energy hasn't been tested against measurement."], "values": {"unscreened_plasma_energy_of_free_electrons_eV": 5.76, "least_unscreened_plasma_energy_over_polarisations_eV": 4.79, "polarisation_of_plasmon_and_onset": "across c", "lowest_plasmon_eV": 18.99, "interband_onset_eV": null, "reflectance_percent": {"450 nm": 45, "550 nm": 50, "633 nm": 50, "650 nm": 49}, "permittivity_at_633_nm": {"ε1": 6.4, "ε2": 19}, "dip_in_reflectance": {"wavelength_nm": 420, "reflectance_percent": 43}, "interband_ε2": {"0.5 eV": 37, "0.75 eV": 21, "1 eV": 7.0, "1.25 eV": 4.1, "1.5 eV": 5.7, "2 eV": 19, "3 eV": 13, "5 eV": 9.8}, "colour_CIELAB": {"L*": 76, "a*": -2, "b*": 4, "C*": 5}, "sunlight_absorbed_by_an_opaque_piece_percent": 44, "daylight_through_a_10_nm_film_percent": 25, "width_of_hyperbolic_range_eV": 0.07, "absorption_of_a_small_sphere_in_water_um2_per_um3": {"400 to 700 nm": 15, "700 to 1350 nm": 9.1}, "mean_interband_ε2_from_800_to_2500_nm": 13}, "structure": {"cell": {"a": 4.132, "c": 5.244}, "sites": [["Rh", "2d", "1/3", "2/3", 0.1508], ["Ga", "2d", "1/3", "2/3", 0.6306], ["Ge", "1a", 0, 0, 0]], "relaxed_in": "r²SCAN", "starting_structure": "a calculated one from the Alexandria database"}, "ground_state": {"method": "r²SCAN", "program": "dft", "energy_above_hull_meV_per_atom": 82, "magnetic_order": "none"}, "notes_on_the_results": {"notes": ["The free electrons' plasma energy is 5.76 eV (6.2 across c and 4.8 along c). The plasmon is given for light polarised across c, where the crystal conducts best. That polarisation's ε₁ first rises through zero at 1.49 eV, but with an ε₂ of 7.2 that is too damped to count as a plasmon. The lowest zero that is sharp, or has little loss, is the plasmon at 18.99 eV. By axis, the lowest plasmons are: none under 8 eV (a zero at 1.49 eV is too damped) across c and 1.23 eV along c.", "Up to 8 eV, the mean ε₂ of the transitions between bands has a local peak of 19 at 2.0 eV. For light polarised across c, the ε₂ of the transitions between bands is already over 1 at 0.3 eV, the lowest energy that is looked at, so no onset is given. A clear window, in which it stays under 1 just above the plasmon, is looked for only where the plasmon lies under 5 eV.", "At 633 nm, depending on the polarisation, it reflects 51% across c and 48% along c, a contrast of 3 points.", "Between 0.5 and 5 eV, a small sphere of it in water absorbs with its most prominent peak at 1.42 eV, where its cross-section for each volume is 17 μm² per μm³ and ε is −3.6 + 6.4i for the polarisation that absorbs most. By 5 eV that cross-section has risen further, to 41. The sphere's plasmon needs ε₁ near −3.5 and a small ε₂.", "From 1.30 eV to 1.37 eV the crystal is hyperbolic: ε₁ is negative for one polarisation and positive for another, and in both larger in size than ε₂. The loss matters least at 1.33 eV, where ε is −8.8 + 6.4i across c and 4.5 + 3.0i along c. Its lower end is set by the positive ε₁, and just beyond it ε is 2.6 + 2.9i along c. Its upper end is set by the negative ε₁, and just beyond it ε is −5.9 + 6.3i across c."]}, "run_times": {"this_property": ["r²SCAN single point with independent-particle optics (5 atoms, 972 k-points, 73 bands, k·p interpolation between the k-points): 64 s on 4 vCPUs (Intel Xeon)."]}}